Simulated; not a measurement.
{"formula": "HgCd3Se4", "space_group": "P-43m", "property": "point defect", "of": {"defect": "Se on Hg's site"}, "method": {"name": "HSE06 supercell at one k-point, with the atoms held where r²SCAN+rVV10 left them after a search in PBEsol, and corrected for its size", "program": "VASP 6.6.1, with our DFT code for the band gap and the permittivities, and pydefect 0.10.1 for the correction"}, "notes": ["Charges from +4 to −2 were calculated, in a supercell of 48 atoms whose images lie 10.6 Å apart. There, at one mean-value k-point, away from Γ, VASP relaxed 24 defect structures with PBEsol, and then, with r²SCAN+rVV10, the best at each charge that the defect held. A relaxation stops, often at its first step in the second functional, once it is predicted to gain under 4 meV more in the first or 8 meV in the second, and that gain is counted. One that runs out of steps may have up to 50 meV left. The size correction (after Kumagai and Oba) uses a static permittivity of 13.1.", "Only the nearest neighbours are listed, so longer bonds may be left out.", "The remaining notes are on the crystal's structure and ground state.", "Without spin–orbit coupling, a narrow gap in r²SCAN+rVV10 of a compound of Sb, Te, Hg or Tl can be too wide as well as too narrow.", "With spin–orbit coupling a gap in r²SCAN+rVV10 is usually too narrow, so it needn't be nearer the real one than the gap without."], "caution": "Some of these results are doubtful; see the notes after them.", "structure": {"cell": {"a": 6.112}, "sites": [["Hg", "1a", 0, 0, 0], ["Cd", "3c", 0, 0.5, 0.5], ["Se", "4e", 0.2516, 0.2516, 0.2516]], "relaxed_in": "r²SCAN+rVV10", "starting_structure": "a calculated one from the Alexandria database"}, "values": {"host_band_gap_eV": 1.07, "stable_charges": [2, 1, 0], "transition_levels": [{"charges": "+2/+1", "above_valence_band_eV": 0.19, "below_conduction_band_eV": 0.88}, {"charges": "+1/0", "above_valence_band_eV": 0.39, "below_conduction_band_eV": 0.67}]}, "ground_state": {"method": "r²SCAN+rVV10", "program": "our DFT code", "energy_above_hull_meV_per_atom": 9, "magnetic_order": "none"}, "notes_on_the_results": {"notes": ["VASP then ran HSE06 on four of the defect's structures and on the perfect cell, with the atoms held. Those are the states that were stable in r²SCAN or might become so, and the hybrid hasn't tested any other charge. The valence-band top is the perfect cell's highest level, moved by r²SCAN's step from its k-point to the true top, and the gap of 1.1 eV is HSE06's by our DFT code. These values leave out spin–orbit coupling, which narrows the ground state's gap by 0.11 eV.", "As the Fermi level rises through the gap, the defect's charge goes from +2 to +1, then 0. (+2/+1) lies 0.19 eV above the valence-band top and 0.88 eV below the conduction-band bottom. (+1/0) lies 0.39 eV above the valence-band top and 0.67 eV below the conduction-band bottom. No negative state was found to be stable in the gap.", "Counting from the valence-band top, the study from r²SCAN+rVV10's energies, in the same gap, has (+2/+1) at 0.16 eV; (+1/0) at 0.38 eV.", "At a charge of +2, it has 4 Se at 2.58 to 2.61 Å, where Hg had 4 Se at 2.66 Å. At a charge of +1, with one unpaired electron and 80% of the atoms' spin on two Se, it has 4 Se at 2.57 to 3.09 Å, where Hg had 4 Se at 2.66 Å, and lies 0.5 Å off the site. At a charge of 0, it has 3 Se at 2.56 to 2.61 Å, where Hg had 4 Se at 2.66 Å (of which 1 Se is now 3.41 Å away), and lies 0.9 Å off the site.", "That near the valence-band top, and at so high a charge, (+2/+1) may not lie in the gap at all, given the error of the correction for the cell's size.", "The charge +1 is stable by only 0.10 eV, which is within this method's error, so it may not be stable at all."], "on_the_method": {"known_error": "This sort of defect wasn't checked systematically, but donors' levels deeper than 0.1 eV were 0.3 eV from measured ones on average, and anion vacancies' 0.5 eV."}}, "run_times": {"this_property": ["Our DFT code, r²SCAN single point, 2 runs (8 atoms): 7 s (54 k-points) and 10 s (256 k-points) on 4 vCPUs (AMD EPYC).", "Our DFT code, r²SCAN single point with band energies, 2 runs (8 atoms, 5×5×5 k-mesh): 6 s (bands at 2 k-points) and 14 s (bands at 36 k-points) on 4 vCPUs (AMD EPYC).", "Our DFT code, HSE06 single point (8 atoms, 5×5×5 k-mesh): 26 s on 16 vCPUs (AMD EPYC).", "Our DFT code, r²SCAN single point with band energies (8 atoms, 5×5×5 k-mesh, bands at 4 k-points): 6 s on 4 vCPUs (Intel Xeon 6975P-C).", "Our DFT code, r²SCAN DFPT Γ-point phonons, permittivity and Born charges with their ground state (8 atoms, 256 k-points, further k-points of its own for the field's response): 2.3 min on 4 vCPUs (AMD EPYC 9R45).", "pydefect, finite-size charge corrections, 26 runs: 2 to 5 s each on 4 vCPUs, summing to 83 s.", "Its runs, timed or not, include those on the perfect crystal, and the semilocal search for the defect's structures."]}}